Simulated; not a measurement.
{"subject": "Segregation of Cu in place of Si to the coincidence interface of tetragonal WSi2(110) with Ti-terminated TiN(111)", "series": ["Guests in place of Si at the coincidence interface of tetragonal WSi2(110) with Ti-terminated TiN(111), in which the guest changes", "Cu in place of Si at the interfaces of WSi2 (C11b), in which the other material or the faces that meet changes"], "method": "Plane-wave PAW r²SCAN, at a cutoff of 510 eV, with no spin–orbit coupling, zero-point energy or entropy. The periodic cell has 135 sites and one guest for every 0.71 nm² of the interface, 9.0 Å from its images. Its size is fixed, and its second interface, whose atoms are held, is 13.6 Å away across the WSi2. The learned potential PET-MAD proposed forms at the interface from 63 starts. r²SCAN relaxed 8 of those forms, mostly the likeliest to be lowest. The perfect crystal, in a cell of 81 sites, was searched likewise. Throughout, the perfect crystal included, the guest replaces one Si atom. It may prefer another sort of site, which isn't compared here. A guest beside a vacancy wasn't tried, and a large one may lie lower there. Nor was it tried on the sites of the TiN or inside that, where it may lie lower. Relaxations ran to 0.015 eV/Å, looser than the program's default, on 6 k-points with a Gaussian smearing of 0.25 eV. Each energy is a single point on 35 k-points, at a smearing of 0.15 eV, with a search for lower electronic states, extrapolated to no smearing. In those the program solves a few k-points and interpolates to the rest, which isn't its default, and the search's trials take a coarser mesh. The other cells' meshes are about as dense. The other methods are such single points on r²SCAN's lowest structures, scaled to their own volume of WSi2: PBEsol (480 eV, lengths × 0.9988) and RPBE (480 eV, lengths × 1.011). Neighbours are an element's atoms up to 1.25 times as far as its nearest. A segregation energy is a form's energy less that of the guest's lowest form in the perfect crystal, so a negative one means that the interface binds it. The perfect crystal's lowest form was also relaxed in r²SCAN in a cell of 432 sites. That changes its lowest energy by -0.34 eV in r²SCAN, -0.28 eV in PBEsol and -0.27 eV in RPBE, and the segregation energies count from there. Whether the guest would dissolve or precipitate isn't tested.", "known_errors": "In our tests on 6 cases at interfaces, twice the area moved the lowest segregation energy by 0.04 eV on average (8% of the mean size, and at most 0.11 eV), and the change in the work of separation by 0.07 eV on average (8% of the mean size, and at most 0.18 eV). Harder searches on other potentials found a form over 0.05 eV lower, in the bulk or at the interface, in none of 20 random cases, and on the faces in 4 of 20. None of those tests had a compound wire or SiO2. In MoSi2 and WSi2 a defect's energy can converge slowly with the cell's size. So a weak binding's sign may differ at a lower coverage. ", "lab_check": "Too few measurements could be compared to pass or fail our segregation energies at interfaces. Against the only one, a loosely measured enthalpy at Al's interface with Al₂O₃, r²SCAN bound the guest too weakly, by 57% of the measured size.", "clean_interface": {"method": "r²SCAN", "surface_cells_of_wire_and_partner": [4, 9], "angle_between_their_shortest_lattice_vectors_deg": 0.2, "wire_strain_percent": 0, "partner_principal_strains_percent": [1.2, 0.4], "wire_thickness_A": 13.6, "partner_thickness_A": 9.6, "wire_atoms_in_a_full_layer": 12, "wire_atoms_added_at_the_interface": 0, "wires_outer_layers": [{"atoms": 12, "spacing_from_the_partners_first_layer_A": 2.34}], "pairs_across_the_interface": {"Si-N": {"shortest_A": 3.49}, "Si-Ti": {"shortest_A": 2.46, "within_3.25_A": {"pairs_per_nm2": 19.7, "mean_A": 2.66}}, "W-N": {"shortest_A": 3.62}, "W-Ti": {"shortest_A": 2.55, "within_3.86_A": {"pairs_per_nm2": 26.8, "mean_A": 3.32}}}, "work_of_separation_J_m2": 4.49, "work_of_parting_one_layer_within_the_wire_J_m2": 4.3, "found_by": "learned potentials' searches over translations and the number of the wire's formula units, with the lowest forms relaxed in r²SCAN. The orientation and termination were chosen, and the interface was kept sharp."}, "in_the_perfect_crystal": [{"form": "in place of Si", "r²SCAN": {"site_without_the_guest": {"neighbours": "9 Si at a mean 2.88 Å and 5 W at a mean 2.61 Å", "Voronoi_volume_A3": 13.4}, "guest_to_neighbours_A": {"Si": [2.51, 2.52, 2.52, 2.52, 2.52], "W": [2.65, 2.7, 2.7, 2.7, 2.7]}, "guest_Voronoi_volume_A3": 13.1, "largest_move_of_the_host_A": 0.1, "guest_Bader_charge_e": -0.18, "guest_Hirshfeld_moment_muB": 0.0}, "PBEsol": {"guest_Hirshfeld_moment_muB": 0.0}, "RPBE": {"guest_Hirshfeld_moment_muB": 0.0}}], "at_the_interface": [{"form": "in place of Si, 1.1 Å from the plane", "such_places_per_nm2": 2.82, "r²SCAN": {"site_without_the_guest": {"neighbours": "4 Si at a mean 2.63 Å, 4 W at a mean 2.64 Å and 3 Ti at a mean 2.90 Å", "Voronoi_volume_A3": 14.2}, "guest_to_neighbours_A": {"Si": [2.47, 2.48, 2.55, 2.71], "Ti": [2.63, 2.66], "W": [2.67, 2.68, 2.75, 2.83]}, "guest_Voronoi_volume_A3": 14.1, "largest_move_of_the_host_A": 0.2, "guest_Bader_charge_e": -0.42, "guest_Hirshfeld_moment_muB": 0.0, "segregation_energy_eV": -0.04}, "PBEsol": {"guest_Hirshfeld_moment_muB": 0.0}, "RPBE": {"guest_Hirshfeld_moment_muB": 0.0}}, {"form": "in place of Si, 1.1 Å from the plane", "such_places_per_nm2": 2.82, "r²SCAN": {"site_without_the_guest": {"neighbours": "4 W at a mean 2.62 Å, 4 Si at a mean 2.64 Å, 2 Ti at a mean 2.71 Å and 3 N at a mean 3.94 Å", "Voronoi_volume_A3": 14.2}, "guest_to_neighbours_A": {"Si": [2.48, 2.52, 2.56, 2.71], "Ti": [2.63, 2.67], "W": [2.68, 2.69, 2.72, 2.83], "N": [3.38, 4.02, 4.03]}, "guest_Voronoi_volume_A3": 14.2, "largest_move_of_the_host_A": 0.18, "guest_Bader_charge_e": -0.4, "guest_Hirshfeld_moment_muB": 0.0, "segregation_energy_eV": -0.02}}, {"form": "in place of Si, 1.4 Å from the plane (the tightest site)", "such_places_per_nm2": 1.41, "r²SCAN": {"site_without_the_guest": {"neighbours": "1 Ti at a mean 2.46 Å, 4 W at a mean 2.58 Å and 6 Si at a mean 2.71 Å", "Voronoi_volume_A3": 13.0}, "guest_to_neighbours_A": {"Si": [2.41, 2.43, 2.43, 2.44], "Ti": [2.46], "W": [2.54, 2.67, 2.72, 2.72]}, "guest_Voronoi_volume_A3": 12.6, "largest_move_of_the_host_A": 0.14, "guest_Bader_charge_e": -0.4, "guest_Hirshfeld_moment_muB": 0.0, "segregation_energy_eV": 0.01}}, {"form": "in place of Si, 1.1 Å from the plane", "such_places_per_nm2": 1.41, "r²SCAN": {"site_without_the_guest": {"neighbours": "4 Si at a mean 2.66 Å, 4 W at a mean 2.63 Å, 3 Ti at a mean 2.89 Å and 3 N at a mean 3.89 Å", "Voronoi_volume_A3": 14.3}, "guest_to_neighbours_A": {"Si": [2.46, 2.58, 2.58, 2.68], "W": [2.65, 2.65, 2.78, 2.83], "Ti": [2.65, 2.65, 3.31]}, "guest_Voronoi_volume_A3": 14.2, "largest_move_of_the_host_A": 0.16, "guest_Bader_charge_e": -0.4, "guest_Hirshfeld_moment_muB": 0.0, "segregation_energy_eV": 0.11}}, {"form": "in place of Si, 1.4 Å from the plane", "such_places_per_nm2": 1.41, "r²SCAN": {"site_without_the_guest": {"neighbours": "1 Ti at a mean 2.47 Å, 6 Si at a mean 2.73 Å and 4 W at a mean 2.57 Å", "Voronoi_volume_A3": 13.2}, "guest_to_neighbours_A": {"Si": [2.42, 2.48, 2.48, 2.48], "Ti": [2.46], "W": [2.55, 2.65, 2.7, 2.7]}, "guest_Voronoi_volume_A3": 12.8, "largest_move_of_the_host_A": 0.13, "guest_Bader_charge_e": -0.38, "guest_Hirshfeld_moment_muB": 0.0, "segregation_energy_eV": 0.12}}, {"form": "in place of Si, 1.1 Å from the plane (the roomiest site)", "such_places_per_nm2": 1.41, "r²SCAN": {"site_without_the_guest": {"neighbours": "4 W at a mean 2.63 Å, 6 Si at a mean 2.85 Å, 3 Ti at a mean 2.92 Å and 3 N at a mean 3.95 Å", "Voronoi_volume_A3": 14.3}, "guest_to_neighbours_A": {"Si": [2.5, 2.6, 2.6, 2.66], "W": [2.65, 2.65, 2.74, 2.82], "Ti": [2.66, 2.66, 3.31], "N": [3.38, 4.08, 4.08]}, "guest_Voronoi_volume_A3": 14.3, "largest_move_of_the_host_A": 0.14, "guest_Bader_charge_e": -0.37, "guest_Hirshfeld_moment_muB": 0.0, "segregation_energy_eV": 0.19}}], "lowest_form": {"segregation_energy_eV": {"r²SCAN": -0.04, "PBEsol": 0.0, "RPBE": -0.02}, "agreement": "In r²SCAN, PBEsol and RPBE the value is within 0.05 eV of zero."}, "cohesion": {"method": "The cell is parted between its two materials by 13 Å of vacuum, with a dipole correction, and relaxed. The change in the work of separation is the guest's energy on the faces less that in its lowest form at the interface (Rice and Wang's measure), so a positive one strengthens it and a negative one embrittles it. This is ideal brittle parting, with no plasticity, and it matters only as far as the guest gathers there. r²SCAN relaxed 3 of the potential's forms on the faces. The two materials stay joined at the cell's second interface.", "lab_check": "This sort missed its lab check, of the sign of a guest's effect on adhesion. With the guest in the lowest form that counted on either face, r²SCAN (in some cases r²SCAN+rVV10) had the right sign in 12 of 13 cases where it lowers a measured adhesion, and in 6 of 11 where it raises one (3 of 11 before we found values on oxides' faces unsound, and stopped counting them). With the guest kept on the wire's face those were 9 of 13 and 9 of 11. Most of the measurements are loose, and a bare face can be far more reactive than a real one.", "doubts": ["Some of these results are doubtful; see the notes after them."], "with_the_guest_on_the_face_of_the_wire": {"form": "in place of Si, 0.2 Å beyond the outermost plane of the face of WSi2", "r²SCAN": {"site_without_the_guest": {"neighbours": "4 Si at a mean 2.62 Å and 4 W at a mean 2.62 Å"}, "guest_to_neighbours_A": {"Si": [2.49, 2.64, 2.64, 2.77], "W": [2.64, 2.67, 2.67, 2.88]}, "largest_move_of_the_host_A": 0.07, "guest_Bader_charge_e": -0.04, "guest_Hirshfeld_moment_muB": 0.0, "change_in_work_function_eV": 0.05, "segregation_energy_eV": -0.44}, "PBEsol": {"guest_Hirshfeld_moment_muB": 0.0}, "RPBE": {"guest_Hirshfeld_moment_muB": 0.0}, "change_in_work_of_separation_eV_per_guest": {"r²SCAN": -0.4, "PBEsol": -0.39, "RPBE": -0.45}, "at_this_coverage": {"r²SCAN": {"J_m2": -0.09, "percent_of_the_clean_work": -2.0}}, "agreement": "The methods agree on the sign. In r²SCAN, PBEsol and RPBE it lowers the work of separation of the interface. They span 0.06 eV, or 13% of the largest."}, "with_the_guest_on_the_face_of_the_other_material": {"form": "1.9 Å beyond the outermost plane of the face of TiN, with one Si site left empty on the other face", "r²SCAN": {"site_without_the_guest": {"neighbours": "4 Si at a mean 2.62 Å and 4 W at a mean 2.62 Å"}, "guest_to_neighbours_A": {"Ti": [2.55, 2.55, 2.56], "N": [3.43, 3.45, 3.45]}, "largest_move_of_the_host_A": 0.07, "guest_Bader_charge_e": -0.75, "guest_Hirshfeld_moment_muB": 0.03, "change_in_work_function_eV": -0.3, "segregation_energy_eV": 0.59}, "PBEsol": {"guest_Hirshfeld_moment_muB": 0.09}, "RPBE": {"guest_Hirshfeld_moment_muB": 0.08}, "change_in_work_of_separation_eV_per_guest": {"r²SCAN": 0.63, "PBEsol": 0.83, "RPBE": 0.3}, "at_this_coverage": {"r²SCAN": {"J_m2": 0.14, "percent_of_the_clean_work": 3.2}}, "agreement": "The methods agree on the sign. In r²SCAN, PBEsol and RPBE it raises the work of this parting, which isn't the easiest. They span 0.53 eV, or 64% of the largest."}, "notes_on_the_results": {"doubts": ["In r²SCAN, PBEsol and RPBE, on the faces, the cell without the guest is magnetic, and the guest can change its moments.", "The clean WSi2 parts more easily within itself, so this isn't where the joint would break, and its own atoms may also gain by staying on the other face."]}}, "structure": {"about": "The lowest form at the interface, relaxed in r²SCAN, in Å, from the guest outwards. The interface is normal to z.", "cell": [[9.029, 0.0, 0.0], [4.46, 7.851, 0.0], [1.113, 0.648, 23.214]], "atoms": "Cu 0.00 0.00 0.00; Si -2.14 -1.23 -0.10; Si 2.12 -1.20 -0.43; Si -0.01 2.55 -0.12; Ti 0.78 1.31 2.14; Ti -0.71 -1.35 2.18; W 0.00 -2.66 -0.25; W 2.28 1.39 -0.24; Si 1.09 0.67 -2.39; W -2.36 1.39 -0.20; W -1.15 -0.64 -2.51; Si -1.16 1.97 -2.39; Ti 2.32 -1.34 2.03; Si 1.10 -1.95 -2.51; N -0.69 0.40 3.32; Ti -2.20 1.26 2.34; N 2.29 0.41 3.26; N 0.81 -2.21 3.27; Si -3.40 0.67 -2.41; Si -1.10 -3.25 -2.51; W 3.40 -0.64 -2.50; W 1.08 3.28 -2.50; Si 2.26 -3.81 -0.11; Si 4.44 -0.04 -0.12; Ti -3.72 -1.30 2.10; Ti -0.77 3.89 2.09; Si -2.24 -3.87 -0.41; N 0.76 3.03 3.26; N -2.22 -2.21 3.26; Ti 3.82 1.29 2.10; Ti 0.78 -0.46 4.48; Si -3.38 -1.94 -2.45; Si 3.36 1.97 -2.46; Si -0.01 0.01 -4.73; Ti 2.26 3.89 2.05; N -3.74 0.41 3.32; N -2.24 3.03 3.32; Ti -2.22 -0.48 4.52; Ti -0.71 2.16 4.52; W -4.49 -2.61 -0.24; Si 4.46 2.68 -0.15; Si -2.25 -1.29 -4.73; Si 2.27 -1.29 -4.74; W 2.25 1.32 -4.75; Si -0.02 2.62 -4.74; W -2.27 1.32 -4.75; W 0.02 -2.61 -4.77; Ti 2.28 2.16 4.43; Ti -0.70 -3.09 4.45; N 3.78 3.02 3.26; Ti 3.80 -0.45 4.47; Ti 2.31 -3.08 4.48; N 0.78 1.27 5.73; N -0.70 -1.33 5.73; N 2.30 -1.33 5.72; N -2.24 1.29 5.76; N -5.22 -2.21 3.26; Ti -3.71 -3.08 4.42; Si -4.52 0.01 -4.74; Si -2.25 -3.93 -4.75; Ti 5.29 3.88 2.13; Si -5.63 -3.26 -2.45; W 5.61 3.29 -2.49; N -3.75 -1.33 5.72; N 3.77 1.27 5.72; N -0.76 3.92 5.72; Si 4.51 2.63 -4.73; W -4.50 -2.61 -4.76; Ti -0.74 0.42 7.02; W -1.12 -0.65 -7.02; Si 1.14 0.67 -7.02; N 2.25 3.90 5.69; Ti 5.26 2.16 4.51; Ti 2.28 0.42 6.96; Ti 0.78 -2.20 6.97; Si -1.14 1.96 -7.00; Si 1.14 -1.97 -7.01; Ti 0.73 3.02 6.93; Ti -2.22 -2.18 6.93; Si -3.37 0.66 -7.00; Si -1.10 -3.27 -7.01; W 3.40 -0.65 -7.01; W 1.11 3.27 -7.03; Ti -3.74 0.42 7.01; Ti -2.26 3.03 7.02; Si 3.37 1.96 -7.02; Si -3.37 -1.97 -7.02; N 0.77 -0.45 8.19; Ti 3.78 3.03 6.93; N -0.74 2.17 8.18; N -2.23 -0.46 8.19; N 2.26 2.14 8.13; N -0.70 -3.06 8.12; N 5.28 3.91 5.72; Ti -5.22 -2.20 6.96; N 3.78 -0.46 8.18; N 2.30 -3.07 8.19; Si -6.75 -3.93 -4.73; Si 0.02 0.00 -9.30; N -3.74 -3.06 8.13; Ti -0.74 -1.35 9.33; Ti 0.77 1.31 9.34; Si -5.60 -3.27 -7.02; W 5.63 3.27 -7.02; Si 2.30 -1.30 -9.24; W -2.24 1.31 -9.27; W 0.02 -2.63 -9.27; Si -2.23 -1.32 -9.30; W 2.26 1.30 -9.30; Si 0.01 2.62 -9.34; Ti -2.23 1.30 9.39; Ti 2.27 -1.33 9.42; N 5.27 2.17 8.19; Ti -3.73 -1.34 9.30; Ti 3.76 1.30 9.30; Ti 2.24 3.90 9.09; Ti -0.74 3.90 9.34; Si -4.51 -0.01 -9.24; Si -2.22 -3.94 -9.34; W -4.48 -2.63 -9.30; Si 4.51 2.61 -9.30; Ti 5.23 3.91 9.33; Si 1.19 -1.97 -11.33; W -1.11 -0.66 -11.52; Si 2.29 1.22 11.55; Si 0.09 -2.60 11.55; Si -0.03 2.58 11.58; Si -2.26 -1.30 11.57; Si -3.38 0.63 -11.36; W 3.42 -0.66 -11.49; W 1.13 3.26 -11.57; Si -6.73 -3.94 -9.30; Si -4.52 -2.58 11.55; Si 4.52 2.56 11.57; W 5.65 3.25 -11.52"}, "run_times": ["relaxations with the learned potential PET-MAD, which propose the guest's sites, 3 runs (81 to 135 atoms): 65 to 213 s each on 16 vCPUs (AMD EPYC).", "r²SCAN relaxation, 13 runs (81 to 135 atoms): 66 to 732 s each on 8 vCPUs (AMD EPYC, Intel Xeon).", "r²SCAN single point, with a search for lower electronic states, in the DFT code, 4 runs (81 atoms): 256 to 464 s each on 8 vCPUs (AMD EPYC, AMD EPYC 9755).", "PBEsol stresses of the perfect crystal, for its lattice, in the DFT code (3 atoms): 22 s on 16 vCPUs (AMD EPYC).", "PBEsol single point, with a search for lower electronic states, in the DFT code, 4 runs (81 atoms): 102 to 365 s each on 8 vCPUs (AMD EPYC, Intel Xeon).", "RPBE stresses of the perfect crystal, for its lattice, in the DFT code (3 atoms): 25 s on 16 vCPUs (AMD EPYC).", "RPBE single point, with a search for lower electronic states, in the DFT code, 4 runs (81 atoms): 131 to 335 s each on 8 vCPUs (AMD EPYC, Intel Xeon Platinum 8259CL).", "r²SCAN single point, with a search for lower electronic states, in the DFT code, 7 runs (135 atoms): 453 to 1,083 s each on 16 vCPUs (AMD EPYC, Intel Xeon).", "PBEsol single point, with a search for lower electronic states, in the DFT code, 2 runs (135 atoms): 356 to 566 s each on 16 vCPUs (AMD EPYC, Intel Xeon).", "RPBE single point, with a search for lower electronic states, in the DFT code, 2 runs (135 atoms): 429 to 669 s each on 16 vCPUs (AMD EPYC, Intel Xeon).", "r²SCAN relaxation, 4 runs (135 atoms): 958 to 4,201 s each on 16 vCPUs (AMD EPYC, Intel Xeon).", "r²SCAN relaxation, 2 runs (135 to 432 atoms): 16 to 47 s each on one H100.", "r²SCAN single point, with a search for lower electronic states, in the DFT code (135 atoms): 134 s on one H200.", "r²SCAN single point, with a search for lower electronic states, in the DFT code, 4 runs (135 to 432 atoms): 49 to 158 s each on one H100.", "PBEsol single point, with a search for lower electronic states, in the DFT code, 4 runs (135 to 432 atoms): 25 to 64 s each on one H100.", "PBEsol single point, with a search for lower electronic states, in the DFT code (135 atoms): 50 s on one H200.", "RPBE single point, with a search for lower electronic states, in the DFT code, 4 runs (135 to 432 atoms): 29 to 78 s each on one H100.", "RPBE single point, with a search for lower electronic states, in the DFT code (135 atoms): 58 s on one H200."]}